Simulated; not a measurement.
{"series": "ZrO2 with 1 Y on cation sites and 1 X on anion sites, in a cell of 32 formula units, stress-free", "what_changes": "the element X", "about": "These values are gathered from the members' own records, and the series may have further members that aren't given here. A pair of members is compared in the methods that have both. The methods disagree on it if two put it in opposite orders, each by more than any stated margin, and it's otherwise too close to tell if one is within that margin. Signs are counted likewise. A percentage is null where the mean size is within the margin. Agreement between methods doesn't show that they're right.", "quantities": [{"quantity": "the monoclinic (P2₁/c) phase's energy over the polar phase's, in meV per formula unit", "methods_and_checks": ["DFT, from structures that the learned potential PET-MAD proposed. Each semilocal functional has its own relaxations, and any other method is a single point on those of r²SCAN+rVV10. The nearest checks against measurements follow, for r²SCAN+rVV10. The tetragonal phase's energy over the monoclinic's at 0 K, against the heats of that change in hot HfO2 and ZrO2: 28% too high on 2 values (mark 30%); the change is 98% off. This missed our marks. Whether the dopants with which one lab found a high remanent polarisation (Y, La, Sr, Ba, Nd, Sm and Er) favour polar over monoclinic HfO2, at 6.25%, more than those with a low one (Al, Ga, In, Mg, Co and Ni): 42 of 42 pairs go the right way. This met our marks. The order within either group wasn't tested. Which way HfO2's phases move with more Y, Sr, Ba, Mg or Ce, against experiment: 5 of 6 go the right way. This met our marks. The wrong one is Mg's."], "members": [{"member": "F", "r²SCAN+rVV10": -30.7, "r²SCAN": -46.8, "PBEsol": -49.4, "LDA": -36.1, "HSE06": -59.7}, {"member": "Cl", "r²SCAN+rVV10": -38.7, "r²SCAN": -52.1, "PBEsol": -54.6, "LDA": -43.4, "HSE06": -62.7}, {"member": "H", "r²SCAN+rVV10": -31.0, "r²SCAN": -47.3, "PBEsol": -49.4, "LDA": -36.3, "HSE06": -60.1}], "agreement": {"margin": 2.0, "all methods": {"on_each_member's_sign": {"agree": 3, "disagree": 0}, "on_each_pair's_order": {"agree": 2, "disagree": 0, "too_close_to_tell": 1}}, "r²SCAN against r²SCAN+rVV10": {"on_each_member's_sign": {"agree": 3, "disagree": 0}, "on_each_pair's_order": {"agree": 2, "disagree": 0, "too_close_to_tell": 1}, "mean_difference": -15.3, "mean_absolute_difference_as_percent_of_the_mean_size": 45.6, "mean_absolute_difference_in_changes_between_members_as_percent_of_their_mean_size": 36.2}, "PBEsol against r²SCAN+rVV10": {"on_each_member's_sign": {"agree": 3, "disagree": 0}, "on_each_pair's_order": {"agree": 2, "disagree": 0, "too_close_to_tell": 1}, "mean_difference": -17.7, "mean_absolute_difference_as_percent_of_the_mean_size": 52.8, "mean_absolute_difference_in_changes_between_members_as_percent_of_their_mean_size": 35.0}, "LDA against r²SCAN+rVV10": {"on_each_member's_sign": {"agree": 3, "disagree": 0}, "on_each_pair's_order": {"agree": 2, "disagree": 0, "too_close_to_tell": 1}, "mean_difference": -5.13, "mean_absolute_difference_as_percent_of_the_mean_size": 15.3, "mean_absolute_difference_in_changes_between_members_as_percent_of_their_mean_size": 8.8}, "HSE06 against r²SCAN+rVV10": {"on_each_member's_sign": {"agree": 3, "disagree": 0}, "on_each_pair's_order": {"agree": 2, "disagree": 0, "too_close_to_tell": 1}, "mean_difference": -27.4, "mean_absolute_difference_as_percent_of_the_mean_size": 81.8, "mean_absolute_difference_in_changes_between_members_as_percent_of_their_mean_size": 63.7}}}, {"quantity": "the tetragonal (P4₂/nmc) phase's energy over the polar phase's, in meV per formula unit", "methods_and_checks": ["DFT, from structures that the learned potential PET-MAD proposed. Each semilocal functional has its own relaxations, and any other method is a single point on those of r²SCAN+rVV10. The nearest checks against measurements follow, for r²SCAN+rVV10. The tetragonal phase's energy over the monoclinic's at 0 K, against the heats of that change in hot HfO2 and ZrO2: 28% too high on 2 values (mark 30%); the change is 98% off. This missed our marks. Whether the dopants with which one lab found a high remanent polarisation (Y, La, Sr, Ba, Nd, Sm and Er) favour polar over monoclinic HfO2, at 6.25%, more than those with a low one (Al, Ga, In, Mg, Co and Ni): 42 of 42 pairs go the right way. This met our marks. The order within either group wasn't tested. Which way HfO2's phases move with more Y, Sr, Ba, Mg or Ce, against experiment: 5 of 6 go the right way. This met our marks. The wrong one is Mg's."], "members": [{"member": "F", "r²SCAN+rVV10": 27.9, "r²SCAN": 31.7, "PBEsol": 27.2, "LDA": 10.9, "HSE06": 33.3}, {"member": "Cl", "r²SCAN+rVV10": 37.1, "r²SCAN": 35.1, "PBEsol": 34.7, "LDA": 26.4, "HSE06": 36.1}, {"member": "H", "r²SCAN+rVV10": 24.5, "r²SCAN": 28.5, "PBEsol": 23.4, "LDA": 7.0, "HSE06": 29.8}], "agreement": {"margin": 2.0, "all methods": {"on_each_member's_sign": {"agree": 3, "disagree": 0}, "on_each_pair's_order": {"agree": 3, "disagree": 0}}, "r²SCAN against r²SCAN+rVV10": {"on_each_member's_sign": {"agree": 3, "disagree": 0}, "on_each_pair's_order": {"agree": 3, "disagree": 0}, "mean_difference": 1.93, "mean_absolute_difference_as_percent_of_the_mean_size": 10.9, "mean_absolute_difference_in_changes_between_members_as_percent_of_their_mean_size": 47.6}, "PBEsol against r²SCAN+rVV10": {"on_each_member's_sign": {"agree": 3, "disagree": 0}, "on_each_pair's_order": {"agree": 3, "disagree": 0}, "mean_difference": -1.4, "mean_absolute_difference_as_percent_of_the_mean_size": 4.7, "mean_absolute_difference_in_changes_between_members_as_percent_of_their_mean_size": 13.5}, "LDA against r²SCAN+rVV10": {"on_each_member's_sign": {"agree": 3, "disagree": 0}, "on_each_pair's_order": {"agree": 3, "disagree": 0}, "mean_difference": -15.1, "mean_absolute_difference_as_percent_of_the_mean_size": 50.5, "mean_absolute_difference_in_changes_between_members_as_percent_of_their_mean_size": 54.0}, "HSE06 against r²SCAN+rVV10": {"on_each_member's_sign": {"agree": 3, "disagree": 0}, "on_each_pair's_order": {"agree": 3, "disagree": 0}, "mean_difference": 3.23, "mean_absolute_difference_as_percent_of_the_mean_size": 13.1, "mean_absolute_difference_in_changes_between_members_as_percent_of_their_mean_size": 50.8}}}, {"quantity": "the polar phase's gap, in eV", "methods_and_checks": ["DFT, from structures that the learned potential PET-MAD proposed. Each semilocal functional has its own relaxations, and any other method is a single point on those of r²SCAN+rVV10. The gap counts a defect's level. The nearest checks against measurements follow. The HSE06 gap, against a film of Hf0.5Zr0.5O2: 6% too high on 1 value (mark 10%). This met our marks."], "members": [{"member": "F", "r²SCAN+rVV10": 4.41, "r²SCAN": 4.41, "PBEsol": 3.88, "LDA": 3.91, "HSE06": 5.53}, {"member": "Cl", "r²SCAN+rVV10": 4.25, "r²SCAN": 4.26, "PBEsol": 3.73, "LDA": 3.75, "HSE06": 5.36}, {"member": "H", "r²SCAN+rVV10": 4.37, "r²SCAN": 4.38, "PBEsol": 3.85, "LDA": 3.86, "HSE06": 5.48}], "agreement": {"margin": 0.03, "all methods": {"on_each_member's_sign": {"agree": 3, "disagree": 0}, "on_each_pair's_order": {"agree": 2, "disagree": 0, "too_close_to_tell": 1}}, "r²SCAN against r²SCAN+rVV10": {"on_each_member's_sign": {"agree": 3, "disagree": 0}, "on_each_pair's_order": {"agree": 2, "disagree": 0, "too_close_to_tell": 1}, "mean_difference": 0.00667, "mean_absolute_difference_as_percent_of_the_mean_size": 0.2, "mean_absolute_difference_in_changes_between_members_as_percent_of_their_mean_size": 6.2}, "PBEsol against r²SCAN+rVV10": {"on_each_member's_sign": {"agree": 3, "disagree": 0}, "on_each_pair's_order": {"agree": 2, "disagree": 0, "too_close_to_tell": 1}, "mean_difference": -0.523, "mean_absolute_difference_as_percent_of_the_mean_size": 12.0, "mean_absolute_difference_in_changes_between_members_as_percent_of_their_mean_size": 6.3}, "LDA against r²SCAN+rVV10": {"on_each_member's_sign": {"agree": 3, "disagree": 0}, "on_each_pair's_order": {"agree": 3, "disagree": 0}, "mean_difference": -0.503, "mean_absolute_difference_as_percent_of_the_mean_size": 11.6, "mean_absolute_difference_in_changes_between_members_as_percent_of_their_mean_size": 6.3}, "HSE06 against r²SCAN+rVV10": {"on_each_member's_sign": {"agree": 3, "disagree": 0}, "on_each_pair's_order": {"agree": 3, "disagree": 0}, "mean_difference": 1.11, "mean_absolute_difference_as_percent_of_the_mean_size": 25.6, "mean_absolute_difference_in_changes_between_members_as_percent_of_their_mean_size": 6.2}}}, {"quantity": "the barrier to uniform reversal by the tetragonal structure, in meV per formula unit", "methods_and_checks": ["DFT, from structures that the learned potential PET-MAD proposed. Each semilocal functional has its own relaxations, and any other method is a single point on those of r²SCAN+rVV10. A barrier is its top over the starting state, so it leaves out the larger climb from any lower structure on the way. Barriers have no measured values. The nearest checks against measurements follow, for r²SCAN+rVV10. The steepest slope of a uniform reversal's energy against its polarisation, on the route where it's least, against the coercive fields along c of (111) HfO2 films with Ce, Y or Zr: 7.7 times as large on 5 values (mark 50%). This missed our marks. Films switch by nuclei and moving walls."], "members": [{"member": "F", "r²SCAN+rVV10": 41.5, "r²SCAN": 40.5, "PBEsol": 40.7, "LDA": 37.6, "HSE06": 40.4}, {"member": "Cl", "r²SCAN+rVV10": 50.2, "r²SCAN": 49.1, "PBEsol": 47.5, "LDA": 45.2, "HSE06": 47.2}, {"member": "H", "r²SCAN+rVV10": 40.0, "r²SCAN": 39.0, "PBEsol": 39.1, "LDA": 36.4, "HSE06": 39.1}], "agreement": {"margin": 2.0, "all methods": {"on_each_member's_sign": {"agree": 3, "disagree": 0}, "on_each_pair's_order": {"agree": 2, "disagree": 0, "too_close_to_tell": 1}}, "r²SCAN against r²SCAN+rVV10": {"on_each_member's_sign": {"agree": 3, "disagree": 0}, "on_each_pair's_order": {"agree": 2, "disagree": 0, "too_close_to_tell": 1}, "mean_difference": -1.03, "mean_absolute_difference_as_percent_of_the_mean_size": 2.4, "mean_absolute_difference_in_changes_between_members_as_percent_of_their_mean_size": 1.0}, "PBEsol against r²SCAN+rVV10": {"on_each_member's_sign": {"agree": 3, "disagree": 0}, "on_each_pair's_order": {"agree": 2, "disagree": 0, "too_close_to_tell": 1}, "mean_difference": -1.47, "mean_absolute_difference_as_percent_of_the_mean_size": 3.3, "mean_absolute_difference_in_changes_between_members_as_percent_of_their_mean_size": 18.6}, "LDA against r²SCAN+rVV10": {"on_each_member's_sign": {"agree": 3, "disagree": 0}, "on_each_pair's_order": {"agree": 2, "disagree": 0, "too_close_to_tell": 1}, "mean_difference": -4.17, "mean_absolute_difference_as_percent_of_the_mean_size": 9.5, "mean_absolute_difference_in_changes_between_members_as_percent_of_their_mean_size": 13.7}, "HSE06 against r²SCAN+rVV10": {"on_each_member's_sign": {"agree": 3, "disagree": 0}, "on_each_pair's_order": {"agree": 2, "disagree": 0, "too_close_to_tell": 1}, "mean_difference": -1.67, "mean_absolute_difference_as_percent_of_the_mean_size": 3.8, "mean_absolute_difference_in_changes_between_members_as_percent_of_their_mean_size": 20.6}}}, {"quantity": "the barrier to uniform reversal across the cation planes, in meV per formula unit", "methods_and_checks": ["DFT, from structures that the learned potential PET-MAD proposed. Each semilocal functional has its own relaxations, and any other method is a single point on those of r²SCAN+rVV10. A barrier is its top over the starting state, so it leaves out the larger climb from any lower structure on the way. Barriers have no measured values. The nearest checks against measurements follow, for r²SCAN+rVV10. The steepest slope of a uniform reversal's energy against its polarisation, on the route where it's least, against the coercive fields along c of (111) HfO2 films with Ce, Y or Zr: 7.7 times as large on 5 values (mark 50%). This missed our marks. Films switch by nuclei and moving walls."], "members": [{"member": "F", "r²SCAN+rVV10": 127.7, "r²SCAN": 140.3, "PBEsol": 133.5, "LDA": 130.6, "HSE06": 161.0}, {"member": "Cl", "r²SCAN+rVV10": 123.3, "r²SCAN": 134.8, "PBEsol": 128.1, "LDA": 125.6, "HSE06": 154.7}, {"member": "H", "r²SCAN+rVV10": 127.4, "r²SCAN": 140.1, "PBEsol": 132.8, "LDA": 129.4, "HSE06": 160.9}], "agreement": {"margin": 2.0, "all methods": {"on_each_member's_sign": {"agree": 3, "disagree": 0}, "on_each_pair's_order": {"agree": 2, "disagree": 0, "too_close_to_tell": 1}}, "r²SCAN against r²SCAN+rVV10": {"on_each_member's_sign": {"agree": 3, "disagree": 0}, "on_each_pair's_order": {"agree": 2, "disagree": 0, "too_close_to_tell": 1}, "mean_difference": 12.3, "mean_absolute_difference_as_percent_of_the_mean_size": 9.7, "mean_absolute_difference_in_changes_between_members_as_percent_of_their_mean_size": 27.3}, "PBEsol against r²SCAN+rVV10": {"on_each_member's_sign": {"agree": 3, "disagree": 0}, "on_each_pair's_order": {"agree": 2, "disagree": 0, "too_close_to_tell": 1}, "mean_difference": 5.33, "mean_absolute_difference_as_percent_of_the_mean_size": 4.2, "mean_absolute_difference_in_changes_between_members_as_percent_of_their_mean_size": 22.7}, "LDA against r²SCAN+rVV10": {"on_each_member's_sign": {"agree": 3, "disagree": 0}, "on_each_pair's_order": {"agree": 2, "disagree": 0, "too_close_to_tell": 1}, "mean_difference": 2.4, "mean_absolute_difference_as_percent_of_the_mean_size": 1.9, "mean_absolute_difference_in_changes_between_members_as_percent_of_their_mean_size": 20.5}, "HSE06 against r²SCAN+rVV10": {"on_each_member's_sign": {"agree": 3, "disagree": 0}, "on_each_pair's_order": {"agree": 2, "disagree": 0, "too_close_to_tell": 1}, "mean_difference": 32.7, "mean_absolute_difference_as_percent_of_the_mean_size": 26.0, "mean_absolute_difference_in_changes_between_members_as_percent_of_their_mean_size": 47.7}}}, {"quantity": "the barrier on the lowest free path found, in meV per formula unit", "methods_and_checks": ["DFT, from structures that the learned potential PET-MAD proposed. Each semilocal functional has its own relaxations, and any other method is a single point on those of r²SCAN+rVV10. A barrier is its top over the starting state, so it leaves out the larger climb from any lower structure on the way. On a free path the rows of atoms needn't reverse in step, so its barrier depends on the cell's size. The main method is r²SCAN+rVV10. The other methods have only the saddle that is highest in the main one. Barriers have no measured values. The nearest checks against measurements follow, for r²SCAN+rVV10. The steepest slope of a uniform reversal's energy against its polarisation, on the route where it's least, against the coercive fields along c of (111) HfO2 films with Ce, Y or Zr: 7.7 times as large on 5 values (mark 50%). This missed our marks. Films switch by nuclei and moving walls."], "members": [{"member": "F", "note": "Its rows are in step at its top.", "r²SCAN+rVV10": 40.5, "r²SCAN": 39.6, "PBEsol": 39.5, "LDA": 35.5, "HSE06": 39.4}, {"member": "Cl", "r²SCAN+rVV10": 42.0, "r²SCAN": 40.6, "PBEsol": 38.8, "LDA": 32.4, "HSE06": 40.0}, {"member": "H", "note": "Its rows are in step at its top.", "r²SCAN+rVV10": 38.4, "r²SCAN": 37.7, "PBEsol": 37.3, "LDA": 33.2, "HSE06": 37.6}], "agreement": {"margin": 2.0, "all methods": {"on_each_member's_sign": {"agree": 3, "disagree": 0}, "on_each_pair's_order": {"agree": 0, "disagree": 0, "too_close_to_tell": 3}}, "r²SCAN against r²SCAN+rVV10": {"on_each_member's_sign": {"agree": 3, "disagree": 0}, "on_each_pair's_order": {"agree": 1, "disagree": 0, "too_close_to_tell": 2}, "mean_difference": -1.0, "mean_absolute_difference_as_percent_of_the_mean_size": 2.5, "mean_absolute_difference_in_changes_between_members_as_percent_of_their_mean_size": 19.4}, "PBEsol against r²SCAN+rVV10": {"on_each_member's_sign": {"agree": 3, "disagree": 0}, "on_each_pair's_order": {"agree": 1, "disagree": 0, "too_close_to_tell": 2}, "mean_difference": -1.77, "mean_absolute_difference_as_percent_of_the_mean_size": 4.4, "mean_absolute_difference_in_changes_between_members_as_percent_of_their_mean_size": 61.1}, "LDA against r²SCAN+rVV10": {"on_each_member's_sign": {"agree": 3, "disagree": 0}, "on_each_pair's_order": {"agree": 1, "disagree": 0, "too_close_to_tell": 2}, "mean_difference": -6.6, "mean_absolute_difference_as_percent_of_the_mean_size": 16.4, "mean_absolute_difference_in_changes_between_members_as_percent_of_their_mean_size": 127.8}, "HSE06 against r²SCAN+rVV10": {"on_each_member's_sign": {"agree": 3, "disagree": 0}, "on_each_pair's_order": {"agree": 1, "disagree": 0, "too_close_to_tell": 2}, "mean_difference": -1.3, "mean_absolute_difference_as_percent_of_the_mean_size": 3.2, "mean_absolute_difference_in_changes_between_members_as_percent_of_their_mean_size": 33.3}}}, {"quantity": "the polarisation that reverses by the tetragonal structure, in μC/cm²", "methods_and_checks": ["DFT, from structures that the learned potential PET-MAD proposed. Each semilocal functional has its own relaxations, and any other method is a single point on those of r²SCAN+rVV10. The nearest checks against measurements follow, for r²SCAN+rVV10. The polarisation by the tetragonal route, against spontaneous ones inferred from Y-doped HfO2 films: 12% off on 3 values (mark 20%). This met our marks. That polarisation, against √3 times the remanent one of (111) HfO2 films with Ce, Y or Zr: 2.1 times as large on 5 values (mark 20%); the changes are 46% off; 2 of 2 go the right way. This missed our marks. A remanent value counts only the part of a film that is polar and switches."], "members": [{"member": "F", "r²SCAN+rVV10": 51.7, "r²SCAN": 49.8, "PBEsol": 52.4, "LDA": 54.3}, {"member": "Cl", "r²SCAN+rVV10": 52.6, "r²SCAN": 50.5, "PBEsol": 53.2, "LDA": 55.3}, {"member": "H", "r²SCAN+rVV10": 51.4, "r²SCAN": 49.5, "PBEsol": 52.2, "LDA": 54.1}], "agreement": {"margin": 0.3, "all methods": {"on_each_member's_sign": {"agree": 3, "disagree": 0}, "on_each_pair's_order": {"agree": 2, "disagree": 0, "too_close_to_tell": 1}}, "r²SCAN against r²SCAN+rVV10": {"on_each_member's_sign": {"agree": 3, "disagree": 0}, "on_each_pair's_order": {"agree": 2, "disagree": 0, "too_close_to_tell": 1}, "mean_difference": -1.97, "mean_absolute_difference_as_percent_of_the_mean_size": 3.8, "mean_absolute_difference_in_changes_between_members_as_percent_of_their_mean_size": 16.7}, "PBEsol against r²SCAN+rVV10": {"on_each_member's_sign": {"agree": 3, "disagree": 0}, "on_each_pair's_order": {"agree": 2, "disagree": 0, "too_close_to_tell": 1}, "mean_difference": 0.7, "mean_absolute_difference_as_percent_of_the_mean_size": 1.3, "mean_absolute_difference_in_changes_between_members_as_percent_of_their_mean_size": 16.7}, "LDA against r²SCAN+rVV10": {"on_each_member's_sign": {"agree": 3, "disagree": 0}, "on_each_pair's_order": {"agree": 2, "disagree": 0, "too_close_to_tell": 1}, "mean_difference": 2.67, "mean_absolute_difference_as_percent_of_the_mean_size": 5.1, "mean_absolute_difference_in_changes_between_members_as_percent_of_their_mean_size": 8.3}}}, {"quantity": "the polarisation that reverses across the cation planes, in μC/cm²", "methods_and_checks": ["DFT, from structures that the learned potential PET-MAD proposed. Each semilocal functional has its own relaxations, and any other method is a single point on those of r²SCAN+rVV10. The nearest checks against measurements follow, for r²SCAN+rVV10. The polarisation by the tetragonal route, against spontaneous ones inferred from Y-doped HfO2 films: 12% off on 3 values (mark 20%). This met our marks. That polarisation, against √3 times the remanent one of (111) HfO2 films with Ce, Y or Zr: 2.1 times as large on 5 values (mark 20%); the changes are 46% off; 2 of 2 go the right way. This missed our marks. A remanent value counts only the part of a film that is polar and switches."], "members": [{"member": "F", "r²SCAN+rVV10": 65.5, "r²SCAN": 66.9, "PBEsol": 65.4, "LDA": 65.3}, {"member": "Cl", "r²SCAN+rVV10": 64.4, "r²SCAN": 65.8, "PBEsol": 64.3, "LDA": 64.1}, {"member": "H", "r²SCAN+rVV10": 66.1, "r²SCAN": 67.4, "PBEsol": 65.9, "LDA": 65.8}], "agreement": {"margin": 0.3, "all methods": {"on_each_member's_sign": {"agree": 3, "disagree": 0}, "on_each_pair's_order": {"agree": 3, "disagree": 0}}, "r²SCAN against r²SCAN+rVV10": {"on_each_member's_sign": {"agree": 3, "disagree": 0}, "on_each_pair's_order": {"agree": 3, "disagree": 0}, "mean_difference": 1.37, "mean_absolute_difference_as_percent_of_the_mean_size": 2.1, "mean_absolute_difference_in_changes_between_members_as_percent_of_their_mean_size": 5.9}, "PBEsol against r²SCAN+rVV10": {"on_each_member's_sign": {"agree": 3, "disagree": 0}, "on_each_pair's_order": {"agree": 3, "disagree": 0}, "mean_difference": -0.133, "mean_absolute_difference_as_percent_of_the_mean_size": 0.2, "mean_absolute_difference_in_changes_between_members_as_percent_of_their_mean_size": 5.9}, "LDA against r²SCAN+rVV10": {"on_each_member's_sign": {"agree": 3, "disagree": 0}, "on_each_pair's_order": {"agree": 3, "disagree": 0}, "mean_difference": -0.267, "mean_absolute_difference_as_percent_of_the_mean_size": 0.4, "mean_absolute_difference_in_changes_between_members_as_percent_of_their_mean_size": 5.9}}}]}